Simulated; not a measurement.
{"formula": "GeSb2Te4", "space_group": "R-3m", "property": "lattice thermal conductivity", "of": {"temperature_K": 600}, "method": {"name": "the phonons' Boltzmann equation with three-phonon, four-phonon and isotope scattering, and wave-like tunnelling between branches, on forces from r²SCAN+rVV10", "program": "The DFT code, phono3py 4.13 and FourPhonon 1.3, with our own scripts for the force constants", "known_error": "In our tests near 300 K, some in PBEsol, crystals that were too anharmonic for this method or had imaginary modes came out at 0.3 to 4 times the measured value."}, "notes": ["The crystal is taken as perfectly ordered, and any mixing of its elements on one kind of site, as in a solid solution, would usually lower the conductivity, and greatly if their masses differ widely.", "Wavevectors q are in the reciprocal axes of the conventional cell.", "The values leave out spin–orbit coupling.", "The remaining notes are on the crystal's structure and ground state.", "Without spin–orbit coupling, a narrow gap in r²SCAN+rVV10 of a compound of Sb, Te, Hg or Tl can be too wide as well as too narrow.", "With spin–orbit coupling a gap in r²SCAN+rVV10 is usually too narrow, so it needn't be nearer the real one than the gap without."], "caution": "Some of these results are doubtful; see the notes after them.", "values": {"conductivity_W_per_m_K": null}, "structure": {"cell": {"a": 4.26, "c": 41.376}, "sites": [["Ge", "3a", 0, 0, 0], ["Sb", "6c", 0, 0, 0.4224], ["Te", "6c", 0, 0, 0.1302], ["Te", "6c", 0, 0, 0.2928]], "relaxed_in": "r²SCAN+rVV10", "starting_structure": "a calculated one from the Alexandria database"}, "ground_state": {"method": "r²SCAN+rVV10", "program": "dft", "energy_above_hull_meV_per_atom": 8, "magnetic_order": "none"}, "notes_on_the_results": {"notes": ["The conductivity isn't settled at 600 K, since in displacements as large as thermal motion's the cubic forces are 32.6% of the harmonic ones, and we trust this perturbation theory only up to 30%. The fitted force constants give no imaginary phonon.", "Its phonons' widths are on average 20.8% of their frequencies, counting none as over 100%, where we trust this perturbation theory only up to 8%. Without four-phonon scattering, whose calculated rates are unsure once they are so high, the mean width would be 12.5%. Much of the heat would pass by tunnelling between modes, which this method overestimates in a crystal of weakly bound layers, chains or molecules. The solution itself came to 0.56 W/(m K), as a mean over directions. That and the figures below may be far off, and count as no values. In our tests, crystals that were too anharmonic mostly came out at 0.4 to 0.9 times their measured conductivities, but CuI at 4 times. The force constants were fitted to the forces in 114 randomly displaced supercells, with Born charges found by perturbation theory with r²SCAN.", "By direction, the solution came to 0.66 W/(m K) in the plane of a and b, and 0.38 along c. The lowest isn't settled, since much of it is tunnelling between modes, which this method overestimates across weakly bound layers or chains.", "The heat capacity is 1.33 MJ/(m³ K). In displacements as large as classical thermal motion's, the cubic forces are 33% of the harmonic ones. The strongest bonds set that figure, which says little of a loosely held atom. Over all the modes, most of which carry little heat, the phonons' widths are on average 20.8% of their frequencies, and would be 12.5% without four-phonon scattering. Four-phonon collisions make 23% of the scattering of those that carry the heat.", "Half of the heat is carried by phonons below 38 cm⁻¹, and nine tenths below 116, in a spectrum that reaches 173. Half is carried by free paths of over 1.7 nm, in modes that hold 2.7% of the heat capacity. Half is carried by phonons that are faster than 1.5 km/s, and half by those that live longer than 1.3 ps. These medians follow whichever modes still carry the heat, so more scattering can raise them.", "By frequency, in steps of 20 cm⁻¹ from zero, the shares of the heat are 24, 28, 19, 9, 6, 5 and 6%, with 3% above 140. By branch, counted from the lowest at each wavevector, the first 6 carry 14, 20, 22, 6, 7 and 5%, and the other 15 together 26%.", "These are the 8 modes with the largest shares of the heat on this mesh of 1,521 wavevectors, each with its number of equivalent wavevectors, its frequency, speed and lifetime, and their joint share: branch 3 at q = (0, 0, 1/3), ×2, 7 cm⁻¹, 2.5 km/s, 89 ps, 4.1%; branch 2 at q = (1/13, 0, 0), ×6, 13 cm⁻¹, 2.0 km/s, 10 ps, 3.1%; branch 2 at q = (1/13, 0, 1/3), ×6, 12 cm⁻¹, 1.7 km/s, 16 ps, 3.0%; branch 3 at q = (0, 1/13, 1/3), ×6, 23 cm⁻¹, 2.9 km/s, 4.8 ps, 2.6%; branch 3 at q = (1/13, 0, 0), ×6, 23 cm⁻¹, 3.0 km/s, 3.9 ps, 2.6%; branch 2 at q = (0, 1/13, 1/3), ×6, 15 cm⁻¹, 1.9 km/s, 7.5 ps, 1.8%; branch 2 at q = (1/13, 0, 2/3), ×6, 12 cm⁻¹, 1.2 km/s, 22 ps, 1.6%; branch 3 at q = (0, 0, 2/3), ×2, 13 cm⁻¹, 2.3 km/s, 32 ps, 1.5%. The modes nearest Γ also stand for the longer waves that the mesh misses, so their shares, and those of the lowest frequencies, depend on the mesh. The four-phonon rates are sampled at random, so the lifetime and share of a mode that is scattered mostly that way can be far off.", "It would be 17% higher without four-phonon scattering, the same with one isotope of each element, and 1% lower by relaxation times, which treat every collision as resisting the flow. Tunnelling between modes gives 59% of it, or 0.33 W/(m K), which is left out of the shares of the heat above. Tunnelling isn't calculated again for any figure in grains, with one isotope or without four-phonon scattering. In grains of 100 nm, whose walls scatter every phonon, it is 0.54 W/(m K), or 96% as much.", "At 600 K its phonons are strongly damped. Heat then also shifts their frequencies, which is left out, and can change the value by a third or more.", "A separate calculation of its harmonic spectrum, by frozen waves, found no imaginary mode at its own wavevectors."]}, "run_times": {"this_property": ["Drawing of randomly displaced supercells: 1 s on 4 vCPUs (Intel Xeon).", "r²SCAN+rVV10 single point, 118 runs: from 16 s (21 atoms, 16 k-points) to 1.9 min (35 atoms, 24 k-points) on 16 vCPUs, summing to 83 min.", "r²SCAN DFPT permittivity and Born charges with their ground state (7 atoms, 196 k-points, 7,488-point k-mesh for the field's response in a reduced basis): 34 min on 32 vCPUs (Intel Xeon).", "phono3py and FourPhonon, phonon Boltzmann transport with three-phonon scattering and randomly sampled four-phonon processes, after a fit of force constants to given forces (7 atoms, 1,521 three-phonon q-points): 4.2 min on 16 vCPUs (AMD EPYC).", "Together these used 42 vCPU-hours."]}}